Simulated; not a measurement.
{"formula": "BaAu2Sn2", "space_group": "P4/nmm", "property": "phonon-limited electrical resistivity", "method": {"name": "An attempt at harmonic phonons and their coupling to the electrons by linear response in r²SCAN, without spin–orbit coupling", "program": "dft", "known_error": "In our tests, several metals that have been made had an imaginary phonon in PBEsol, and of the 48 that didn't, three had one in r²SCAN."}, "caution": "The crystal's structure or ground state is in some doubt; see the notes after the results.", "structure": {"origin_choice": 2, "cell": {"a": 4.844, "c": 11.214}, "sites": [["Ba", "2c", 0.25, 0.25, 0.2421], ["Au", "2a", 0.75, 0.25, 0], ["Au", "2c", 0.25, 0.25, 0.6303], ["Sn", "2b", 0.75, 0.25, 0.5], ["Sn", "2c", 0.25, 0.25, 0.876]], "relaxed_in": "r²SCAN", "starting_structure": "a measured one from the Crystallography Open Database"}, "values": {"resistivity_300K_microohm_cm": null}, "ground_state": {"method": "r²SCAN", "program": "dft", "energy_above_hull_meV_per_atom": 0, "magnetic_order": "none"}, "notes_on_the_results": {"notes": ["No value is given. In r²SCAN it has an imaginary harmonic phonon, of 1.1i meV at Γ, with 432 k-points. An earlier run, on another mesh of 64 k-points, found the phonons at that same wavevector real. So that mode depends on the meshes, and these runs don't settle whether the crystal is stable. Over the two modes of that frequency, Au has 56% of the atoms' mean square displacement and Sn 41%. That displacement is 100% in the plane of a and b. Of the mean square motion between Au and its nearest neighbours (Sn), nearly all is across the bonds. The interpolated phonons have a larger imaginary one, of 1.9i meV, which may be a real instability or the interpolation's fault. There were 4 runs, in which the phonons' mesh, the k-points and the Fermi surface's mesh stood for supercells of the following widths. At 11, 34 and 90 Å, a calculated phonon was imaginary, at 1.3i meV. At 14, 27 and 110 Å, some phonons came out imaginary between the calculated wavevectors. At 18, 35 and 106 Å, a calculated phonon was imaginary, at 1.4i meV. At 18, 53 and 106 Å, a calculated phonon was imaginary, at 1.1i meV. Spin–orbit coupling is left out, which may matter with Au.", "The remaining notes are on the crystal's structure and ground state.", "Learned potentials relaxed some other structures of this formula and put them higher, and DFT didn't calculate them, so one may still be lower."]}, "run_times": {"this_property": ["r²SCAN single point, 2 runs (10 atoms): 8 s (32 k-points) and 20 s (300 k-points) on 4 vCPUs (AMD EPYC).", "r²SCAN relaxation (10 atoms, 144 k-points, 2 steps): 8 s on 16 vCPUs (AMD EPYC).", "r²SCAN DFPT electron–phonon coupling with its ground state, Boltzmann resistivity and Eliashberg equations, completed despite an imaginary phonon, 4 runs (10 atoms): from 15 min (243 k-points, 9-point q-mesh, 4,608-point fine k- and q-mesh) to 34 min (432 k-points, 16-point q-mesh, 3,456-point fine k- and q-mesh) on 60 vCPUs (Intel Xeon), summing to 93 min.", "Together these used 93 vCPU-hours."]}}